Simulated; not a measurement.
{"formula": "Ag2In2SeS3", "space_group": "C2", "property": "point defect", "of": {"defect": "Se vacancy"}, "method": {"name": "r²SCAN+rVV10 supercell at one k-point, searched from several starting structures in PBEsol, corrected for its size, and set against HSE06's band edges", "program": "VASP 6.6.1, with our DFT code for the band edges and the permittivity, and pydefect 0.10.1 for the correction", "known_error": "Seven anion vacancies' levels were 0.6 eV from measured ones on average; formation energies were 0.5 eV off for Schottky and Frenkel pairs, nearly all in halides, and a like calculation of neutral oxygen vacancies was 0.8 eV off."}, "notes": ["Charges from +2 to −2 were calculated, in a supercell of 48 atoms whose images lie 10.9 Å apart. There, at one mean-value k-point, away from Γ, VASP relaxed 13 defect structures with PBEsol, and then, with r²SCAN+rVV10, the best at each charge that the defect held. A relaxation stops, often at its first step in the second functional, once it is predicted to gain under 4 meV more in the first or 8 meV in the second, and that gain is counted. One that runs out of steps may have up to 50 meV left. The size correction (after Kumagai and Oba) uses a static permittivity of 9.8 to 10.5 by axis.", "The remaining notes are on the crystal's structure and ground state.", "r²SCAN+rVV10 puts Cu's and Ag's filled d levels too high, so such a compound's gap is typically 0.6 to 1.1 eV too narrow, and can close."], "caution": "Some of these results are doubtful; see the notes after them.", "values": {"host_band_gap_eV": 1.34, "stable_charges": [2, 0, -1], "further_charges_may_be_stable": true, "transition_levels": [{"charges": "+2/0", "above_valence_band_eV": 0.26, "below_conduction_band_eV": 1.08}, {"charges": "0/-1", "above_valence_band_eV": 1.28, "below_conduction_band_eV": 0.07}], "formation_energy_with_fermi_level_at_valence_band_top_eV": {"+2": 1.23, "0": 1.75, "-1": 3.03, "-2": 4.76}, "formation_energy_with_fermi_level_in_mid_gap_eV": 1.75, "growth_for_these_energies": {"favours_the_defect": "most", "chemical_potentials_from_elements_at_0_K_eV": {"Se": -0.37}, "in_equilibrium_with": ["the phases into which the crystal would decompose, in its place", "elemental Ag", "solid Ag₂Se from the Materials Project"]}, "opposite_growth": {"chemical_potentials_from_elements_at_0_K_eV": {"Se": -0.05}, "in_equilibrium_with": ["the phases into which the crystal would decompose, in its place", "solid Ag₂Se from the Materials Project", "solid AgSe₂ (structure by analogy)"], "adds_to_formation_energy_eV": 0.32}, "unpaired_electrons": {"+2": 0, "0": 0, "-1": 1}}, "structure": {"cell": {"a": 12.827, "b": 5.879, "c": 5.974, "beta": 117.4}, "sites": [["Ag", "4c", 0.1346, 0, 0.8647], ["In", "4c", 0.1251, 0.4866, 0.377], ["Se", "2a", 0, 0.7459, 0], ["S", "2b", 0, 0.2502, 0.5], ["S", "4c", 0.2479, 0.2338, 0.2631]], "relaxed_in": "r²SCAN+rVV10", "starting_structure": "a calculated one from the Open Quantum Materials Database"}, "ground_state": {"method": "r²SCAN+rVV10", "program": "our DFT code", "energy_above_hull_meV_per_atom": 7, "magnetic_order": "none"}, "notes_on_the_results": {"notes": ["Aligned by the mean electrostatic potential, HSE06's valence-band top lies 0.43 eV below r²SCAN+rVV10's, and its conduction-band bottom 0.23 eV above r²SCAN+rVV10's, whose gap is 0.68 eV with the supercell's settings. Unless it is said below, a deep level stays put while those edges move, so its depth changes by that edge's shift.", "The level (+2/0) takes more than one electron at once, and there the charge +1 lies at most 0.26 eV higher (which is what a free hole adds to the charge of 0), so the size of any negative U isn't known.", "At a charge of +2, its 2 nearest In (at first 2.58 Å away) move about 0.9 Å outwards, and its 2 nearest Ag (at first 2.67 Å away) move about 0.5 Å outwards. At a charge of 0, its 2 nearest In (at first 2.58 Å away) move about 0.5 Å inwards, and its 2 nearest Ag (at first 2.67 Å away) move about 0.4 Å outwards. At a charge of −1, with one unpaired electron and 37% of the atoms' spin on two In, one Ag atom nearby moves 1.1 Å towards the site, and then has 3 S at 2.70 to 2.91 Å, 1 Ag at 2.80 Å and 2 In at 3.00 Å, while one other Ag atom moves 1.1 Å towards the site.", "These energies put the crystal 7 meV per atom above its competing phases of other formulas, which is within the functional's error, so it is taken as level with them, which narrows the chemical potentials' range or fixes them.", "That near the valence-band top, and at so high a charge, (+2/0) may not lie in the gap at all, given the error of the correction for the cell's size.", "At a charge of −2, where it isn't stable, the last carriers may be the band's own, which only so small a cell holds near the defect. The level (+2/0) lies inside r²SCAN's own valence band, and would leave the gap if it moved with that edge to HSE06's. The level (0/−1) lies inside r²SCAN's own conduction band, and would leave the gap if it moved with that edge to HSE06's. The level (0/−1) lies so near the conduction-band bottom that the charge −1 may not be stable. Only the nearest neighbours are listed, so longer bonds may be left out."]}, "run_times": {"this_property": ["Our DFT code, r²SCAN single point, 2 runs (8 atoms): 11 s (48 k-points) and 28 s (200 k-points) on 4 vCPUs (AMD EPYC).", "Our DFT code, r²SCAN single point with band energies (8 atoms, 128 k-points, bands at 194 k-points): 14 s on 16 vCPUs (AMD EPYC).", "Our DFT code, r²SCAN single point with band energies, 2 runs (8 atoms): 16 s (128 k-points, bands at 5 k-points) and 19 s (5×5×5 k-mesh, bands at 4 k-points) on 4 vCPUs (AMD EPYC).", "Our DFT code, HSE06 single point with band energies (8 atoms, 75 k-points, bands at 1 k-point): 1.7 min on 16 vCPUs (AMD EPYC).", "Our DFT code, r²SCAN DFPT Γ-point phonons, permittivity and Born charges with their ground state (8 atoms, 200 k-points, further k-points of its own for the field's response): 1.9 min on 16 vCPUs (AMD EPYC).", "pydefect, finite-size charge corrections, 16 runs: 2 to 4 s each on 4 vCPUs, summing to 34 s.", "Its runs, timed or not, include those on the perfect crystal, and any on an element, but not those behind its hull of competing phases."]}}